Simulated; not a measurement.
{"formula": "Ti4SnSbN2", "space_group": "P-6m2", "property": "orbital make-up of the electronic states", "method": {"name": "r²SCAN, with Löwdin's projections of the states", "program": "our DFT code", "known_error": "In our tests on 61 crystals, our DFT code and VASP agreed within 0.05 eV on a centre and 1 point on a share nine times in ten, but another choice of orbitals often changes a share by 10 to 60% of itself, and typically moves a centre by 0.1 eV, or by 0.3 for an early metal's d and 0.7 for a metal's p."}, "notes": ["Our DFT code projects the states on free atoms' orbitals, made orthogonal by Löwdin's method, and our own script averages over energy, so counts and shares are approximate.", "A shell's centre is the mean energy of the middle 80% of its filled states, over all its element's atoms, and its marks are the means around their 10% and 90% points. Its count includes its share of the bonds, so a formally empty shell has one too.", "What a shell has below the lowest energy that is counted, as in the 2s bands of N, O and F, is left out, so its count can be short.", "Energies are from the Fermi level, and states are counted down to −12 eV, or −17 for Sn 5s and Sb 5s. A shell may have gaps between its marks, so its centre is a mean and needn't be a level. Weight in a distant band can pull a mark far out, and the centre too.", "Densities of states are of both spins, and are converged to about 5%, except beside narrow peaks and in dips. Those at the Fermi level are averaged over about 0.1 eV, so beside a steep edge they take in its tail.", "The rest of the states lies in shells that aren't named, such as most elements' outer s, or in no orbital, as between the atoms. Most metals' empty p shells aren't projected on, so their neighbours' counts and shares take in part of that weight.", "These states are calculated without spin–orbit coupling, which would split Sb 5p and Sn 5p."], "structure": {"cell": {"a": 3.21, "c": 13.025}, "sites": [["Ti", "2g", 0, 0, 0.3329], ["Ti", "2h", "1/3", "2/3", 0.1769], ["Sn", "1a", 0, 0, 0], ["Sb", "1d", "1/3", "2/3", 0.5], ["N", "2i", "2/3", "1/3", 0.2544]], "relaxed_in": "r²SCAN", "starting_structure": "a calculated one from the Open Quantum Materials Database"}, "values": {"filled_shells": {"Ti 3d": {"electrons_per_atom": 2.8, "centre_eV": -2.52, "lower_mark_eV": -6.0, "upper_mark_eV": -0.2}, "Sn 5s": {"electrons_per_atom": 1.5, "centre_eV": -7.8, "lower_mark_eV": -10.7, "upper_mark_eV": -3.6}, "Sn 5p": {"electrons_per_atom": 2.9, "centre_eV": -3.5, "lower_mark_eV": -8.0, "upper_mark_eV": -1.3}, "Sb 5s": {"electrons_per_atom": 1.6, "centre_eV": -10.23, "lower_mark_eV": -12.7, "upper_mark_eV": -5.5}, "Sb 5p": {"electrons_per_atom": 3.5, "centre_eV": -3.92, "lower_mark_eV": -7.3, "upper_mark_eV": -1.0}, "N 2p": {"electrons_per_atom": 4.1, "centre_eV": -5.48, "lower_mark_eV": -6.5, "upper_mark_eV": -4.4}}, "states_at_the_fermi_level_per_eV_per_atom": 0.63, "mean_states_per_eV_per_atom_in_ranges_from_the_fermi_level": {"−1.5 to 0 eV": 0.46, "−0.3 to 0 eV": 0.78, "0 to 0.3 eV": 0.47, "0 to 1.5 eV": 0.7}, "shares_at_the_fermi_level_percent": {"Ti 3d": 78, "Sb 5p": 10, "Sn 5p": 5, "N 2p": 3, "Sn 5s": 1, "the rest": 3}, "states_at_the_fermi_level_per_eV_per_atom_of_its_element": {"Ti 3d": 0.99, "Sn 5s": 0.037, "Sn 5p": 0.24, "Sb 5s": 0.016, "Sb 5p": 0.52, "N 2p": 0.071}}, "ground_state": {"method": "r²SCAN", "program": "our DFT code", "energy_above_hull_meV_per_atom": 67, "magnetic_order": "none"}, "notes_on_the_results": {"notes": ["Within 1.5 eV of the Fermi level the density of states, per eV and atom and averaged over about 0.1 eV, is highest (1.11) at +0.95 eV. Within 1.5 eV of the Fermi level it is lowest (0.30) at −1.20 eV."]}, "run_times": {"this_property": ["Our DFT code, r²SCAN single point with density of states (8 atoms, 507 k-points, 2,880-point k-mesh for the density of states): 46 s on 4 vCPUs (AMD EPYC)."]}}